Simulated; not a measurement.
{"formula": "HgBeTe2", "space_group": "I-42d", "property": "refractive index and optical absorption", "method": {"name": "r²SCAN+rVV10 by independent particles, moved to HSE06's gap, without excitons, local fields, phonons or spin–orbit coupling", "program": "dft", "known_error": "In our tests on 54 crystals with direct gaps over 1.2 eV, it missed the refractive index measured below the gap by 3% on average, while Abbe numbers were about a quarter too high, and absorption near the edge was often only half the measured."}, "notes": ["The onsets share the error of HSE06's gap. In our tests on 150 semiconductors to which it gave 1 to 4 eV, HSE06 missed the measured gap by 0.3 eV on average, and was up to about 1 eV too narrow in ionic ones.", "The remaining notes are on the crystal's structure and ground state.", "The gap in r²SCAN+rVV10 is typically 20 to 30% too narrow, by our tests.", "With spin–orbit coupling a gap in r²SCAN+rVV10 is usually too narrow, so it needn't be nearer the real one than the gap without."], "caution": "Some of these results are doubtful; see the notes after them.", "values": {"refractive_index_at_long_wavelengths": 2.99, "electronic_permittivity": 8.96, "refractive_index_at_589_nm": 3.56, "refractive_index_at_589_nm_by_polarisation": {"across c": 3.65, "along c": 3.39}, "birefringence_at_long_wavelengths": 0.162, "birefringence_at_589_nm": 0.254, "abbe_number": null, "onset_of_direct_absorption_at_1_per_μm_eV": 1.99, "onset_above_band_gap_eV": 0.08, "onset_of_direct_absorption_at_10_per_μm_eV": 2.68, "direct_absorption_at_589_nm_per_μm": 2.3, "efficiency_of_an_ideal_solar_cell_0.5_μm_thick_by_direct_absorption_percent": 21.9}, "structure": {"cell": {"a": 6.126, "c": 11.809}, "sites": [["Hg", "4a", 0, 0, 0], ["Be", "4b", 0, 0, 0.5], ["Te", "8d", 0.302, 0.25, 0.125]], "relaxed_in": "r²SCAN+rVV10", "starting_structure": "a calculated one from the Alexandria database"}, "ground_state": {"method": "r²SCAN+rVV10", "program": "dft", "energy_above_hull_meV_per_atom": 13, "magnetic_order": "none"}, "notes_on_the_results": {"notes": ["Every transition is moved up by 0.43 eV, which makes the least direct gap 1.91 eV, as in HSE06. That is also its band gap.", "The transition across r²SCAN+rVV10's least direct gap, at Γ, is allowed: its Kane energy 2|p|²/m is 3.1 eV, as a mean over polarisations (0.00 across c and 9.2 along c). That is summed over the 2 transitions within about 0.03 eV of the lowest. Another strong transition lies only 0.06 eV higher, and isn't counted.", "The polarisations' onsets lie close together: their spread, from where one reaches 1 per μm to where all do, is 0.05 eV.", "Up to 9 eV, the mean ε₂, smoothed, has peaks of 15 at 3.1 eV, 11 at 4.0 eV and 12 at 5.7 eV.", "Light of 589 nm lies above the direct gap, so the index there is the real part of a complex one, which we haven't tested and which can change fast with the wavelength. The mean index rises by 0.5801 from 656 to 486 nm, for an Abbe number of 4.4, which doesn't count, since the crystal absorbs at or near those wavelengths.", "Sunlight (AM1.5G) offers 16.8 mA/cm² above the band gap of 1.91 eV, of which a film 500 nm thick on a mirror, with no reflection at its front, absorbs 14.8. With only the radiative loss of a perfect absorber with that gap, a film's efficiency would be 21.9%.", "Spin–orbit coupling, which is left out, narrows the least direct gap by 0.31 eV, and may move the onsets by as much. The absorption at 589 nm could then be much stronger. A solar cell's efficiency could be far from this one."]}, "run_times": {"this_property": ["HSE06 single point with band energies (8 atoms, 75 k-points, bands at 3 k-points): 87 s on 16 vCPUs (AMD EPYC).", "r²SCAN+rVV10 single point with independent-particle optics, 2 runs (8 atoms, 75 k-points): 34 s (1 k-point for the optics, 13 empty bands) and 2.9 min (40 empty bands) on 4 vCPUs (AMD EPYC).", "Together these used 37 vCPU-minutes."]}}